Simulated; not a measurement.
{"material": "amorphous SiO₂/largely crystalline HfO₂ with an oxide layer of 75% P and 25% Ti", "family": "dipole layers between amorphous silica and largely crystalline hafnia", "design": {"dopant": "P", "codopant": "Ti", "share": 25}, "added_cations_1e14_per_cm2": {"P": 5.44, "Ti": 1.81}, "method": "Learned potentials made this structure. NEP89 quenched the two films, and PET-MAD relaxed them, and then, with every mass set to 25 u, melted the middle of the stack at 5000 K, held it at 3200 K for 4.5 ps, cooled it to 1400 K in 9 ps and then to 100 K, and relaxed it. r²SCAN at 500 eV (PAW, Γ point, dipole correction) then relaxed it for up to 12 steps, towards 0.12 eV/Å. Atoms tagged 0 stayed where the potentials put them, and those tagged 2 moved as one body. The undoped stacks' and crystalline oxides' values were calculated beforehand in the DFT code, with the same PAW files. A threshold shift is the vacuum step of a blank, which is the same stack with a layer of HfO₂, less this stack's. Each film's order is measured by the strongest Bragg peak of its outermost 12 cations, which is 1 in a perfect crystal. With only that many atoms, even a glass has a sizeable peak by chance. They are mostly atoms that are held during the melt, so either film can be less ordered nearer the layer. A cell counts only if a chain of bonds to oxygen joins the silica to the hafnia. By our own rule, a bond is within 1.25 times the sum of two covalent radii, or 3.1 Å for Ag, Cd, Hg, Tl, Pb, Bi and Po. This test wasn't applied to the blank's cells, or to those of the check against measurements. In trials with P alone, no chain of bonds joined the silica to the hafnia in 3 of 16 cells. The shift of such a cell is that of two separate faces with the oxide between them, and not of a bonded gate stack.", "check_against_measurements": "This method missed its check: for six elements, differences between mean shifts were 0.32 V off, where 0.25 was allowed and predicting no change gives 0.44. That supports a large change's direction, and not its size. The other quantities are unchecked. No measured shift was compared for P. Measured with Ti alone, in other stacks: about +0.25 V for 1 nm of its oxide (Maeng et al., Applied Physics Letters 96, 082905, 2010).", "limits": "There is no silicon channel, gate metal or fixed charge, and the layer was put at the interface by hand. The potentials have no explicit long-range electrostatics. PET-MAD's energies favour large dipoles more than r²SCAN's do, so it probably exaggerates differences between layers. The slab's free faces can set its gap. The melt's height is fixed by an assumed volume for each oxide, which the added thickness mostly repeats.", "zero_of_the_shifts": "The blank only adds HfO₂ to HfO₂, which should shift nothing, yet its vacuum step lies 0.26 ± 0.05 V from that of the stack with no layer, for an unknown cause. So the zero of these shifts is unsure by about that much, and those from the blank were mostly more negative than the measured ones.", "threshold_shift_of_all_cells_V": {"mean": -0.419, "standard_error": 0.09, "cells": 112, "mean_from_the_stack_with_no_layer": -0.178}, "r2SCAN": {"vacuum_step_hafnia_less_silica_eV": -0.574, "slab_gap_eV": 3.259, "highest_filled_state_shares": {"O": 0.95, "Si": 0.0, "Hf": 0.04, "Ti": 0.0, "P": 0.01}, "lowest_empty_state_shares": {"O": 0.19, "Si": 0.01, "Hf": 0.03, "Ti": 0.77, "P": 0.01}, "threshold_shift_V": -0.693, "largest_force_left_eV_per_angstrom": 0.114, "dopants": {"P": {"effective_coordination_number": 3.93, "oxygen_bond_angstrom": 1.535, "share_of_its_oxygens_on_Si": 0.13, "share_of_its_oxygens_on_Hf": 0.7}, "Ti": {"effective_coordination_number": 4.82, "oxygen_bond_angstrom": 1.871, "share_of_its_oxygens_on_Si": 0.5, "share_of_its_oxygens_on_Hf": 0.3}}, "strongest_Bragg_peak_of_the_outermost": {"Hf": 1.0, "Si": 0.48}, "fewest_bonds_to_cut_to_part_the_films": 6, "Si_O_Si_bridges": 43, "oxygens_on_one_Si": 10, "O_O_bonds": 0}, "structure_from_the_learned_potentials": {"cell_angstrom": [10.5, 10.5, 30.0], "elements": "O O Si O O O O O O Si Si O Si Si Si O O O Si O O O Si O O O Si Si O O Si O O O Si O Si O O Si O O O O O Si O Si O Si Si O O Si Si Si O O O O O Si O O O O Si Si O O O O Hf O O Hf Hf O O Hf O O O Hf O O O O O O O O O Hf O O O Hf Hf O O Hf O Hf O O Hf O Hf O Hf O O O Hf O Hf Hf O O O O O Hf Hf O Hf Hf Hf Hf O O O O O O Hf O O O O Hf O O O O O O O O Ti P P O O O O O O O Ti O P P O O P O O O P", "tags": "011110111000001011111011111000010110111000100010011000110110111011010101211221211111222112112222112221111222212121111222221121121111112211222222111111111111111111111111111", "positions_angstrom": [[4.499, 5.243, 8.072], [1.766, 3.281, 10.039], [5.705, 5.105, 14.651], [5.865, 6.603, 12.374], [4.582, 8.495, 11.32], [5.368, 9.921, 7.902], [5.659, 4.213, 15.952], [0.447, 0.566, 11.199], [9.904, 9.017, 12.254], [0.792, 3.009, 8.723], [7.914, 2.068, 6.448], [8.447, 5.785, 8.582], [2.76, 0.124, 5.708], [0.438, 2.083, 5.938], [7.456, 5.844, 9.862], [2.792, 8.955, 5.294], [0.036, 2.897, 12.015], [6.461, 7.155, 9.909], [0.787, 4.938, 13.951], [8.159, 5.772, 11.35], [2.163, 9.246, 11.884], [0.823, 3.657, 5.553], [5.205, 7.068, 10.983], [6.038, 1.059, 9.892], [1.009, 10.196, 13.897], [8.425, 1.476, 11.462], [1.467, 3.552, 11.628], [3.788, 9.513, 8.095], [1.086, 4.467, 8.004], [6.609, 2.054, 5.443], [2.963, 7.455, 6.125], [4.244, 5.84, 10.507], [4.731, 3.863, 5.818], [6.057, 1.926, 12.329], [4.852, 4.618, 9.588], [4.02, 1.155, 5.289], [5.108, 1.785, 11.009], [0.856, 9.298, 16.323], [7.238, 5.281, 13.993], [8.201, 5.135, 7.125], [9.337, 1.757, 5.695], [6.716, 5.608, 6.556], [2.679, 2.84, 12.438], [8.079, 3.522, 7.152], [2.84, 0.066, 7.327], [6.01, 0.874, 8.318], [6.479, 4.564, 9.695], [5.057, 2.26, 5.976], [9.622, 5.495, 6.354], [9.909, 1.82, 11.006], [7.505, 1.311, 12.794], [3.342, 8.028, 7.602], [1.396, 0.926, 5.248], [5.08, 5.308, 6.543], [3.507, 9.677, 11.109], [7.397, 6.282, 12.704], [7.493, 1.018, 7.639], [4.516, 3.152, 10.289], [4.8, 4.394, 13.519], [1.676, 6.366, 6.142], [1.207, 5.001, 12.35], [8.691, 9.036, 13.33], [9.937, 2.489, 9.525], [4.261, 6.503, 5.745], [3.202, 9.673, 9.558], [8.079, 7.575, 13.327], [0.707, 5.04, 6.492], [0.758, 9.899, 12.281], [0.707, 1.94, 7.52], [4.011, 0.668, 11.479], [5.08, 1.998, 7.588], [7.58, 10.183, 13.082], [9.109, 4.754, 23.213], [5.54, 7.505, 20.55], [3.874, 1.861, 14.96], [3.858, 2.167, 24.319], [7.358, 2.168, 24.321], [6.443, 1.902, 19.268], [5.607, 6.116, 24.694], [2.382, 9.294, 17.864], [2.159, 0.133, 21.14], [7.772, 4.134, 18.938], [6.864, 8.889, 16.944], [9.274, 5.59, 15.703], [0.354, 8.891, 22.937], [9.11, 3.312, 24.743], [3.857, 8.89, 22.934], [2.144, 7.927, 21.467], [9.21, 1.896, 20.469], [3.862, 6.168, 22.735], [8.866, 4.569, 21.132], [2.759, 7.413, 18.816], [7.352, 8.889, 22.936], [9.102, 10.003, 23.22], [7.356, 6.17, 22.735], [9.103, 0.868, 24.693], [10.363, 5.856, 17.326], [0.276, 8.079, 20.816], [5.605, 10.006, 23.223], [7.362, 3.64, 22.927], [2.107, 3.309, 24.737], [0.23, 0.658, 20.518], [5.589, 10.099, 21.182], [7.618, 2.943, 20.617], [7.548, 1.565, 16.828], [0.358, 6.17, 22.734], [5.61, 4.756, 23.212], [5.606, 0.871, 24.7], [0.354, 7.413, 24.323], [8.873, 7.257, 20.711], [3.856, 7.414, 24.323], [9.373, 9.728, 21.137], [9.102, 8.558, 24.748], [7.35, 9.805, 19.212], [9.155, 5.606, 19.489], [3.973, 10.069, 18.88], [6.512, 3.322, 17.533], [0.356, 2.167, 24.317], [2.105, 6.114, 24.69], [3.86, 3.638, 22.925], [2.106, 0.868, 24.69], [0.354, 0.919, 22.734], [0.771, 9.4, 19.292], [7.227, 8.528, 20.607], [7.352, 7.414, 24.324], [10.09, 3.981, 14.613], [1.691, 5.593, 18.242], [2.105, 10.001, 23.218], [6.349, 0.259, 17.813], [3.662, 7.066, 20.644], [8.182, 3.974, 16.326], [1.162, 1.694, 19.027], [4.994, 4.271, 18.621], [9.395, 9.168, 14.811], [3.863, 0.919, 22.736], [2.105, 8.557, 24.746], [4.011, 0.644, 20.564], [10.18, 2.634, 17.242], [7.353, 0.92, 22.737], [0.358, 3.639, 22.923], [5.603, 8.561, 24.752], [2.109, 4.753, 23.212], [9.106, 6.116, 24.692], [5.608, 3.314, 24.738], [4.918, 6.546, 15.06], [7.608, 7.072, 18.639], [3.274, 5.052, 20.204], [1.994, 3.632, 17.63], [3.554, 8.245, 16.404], [3.233, 5.81, 16.816], [3.419, 3.345, 13.99], [4.119, 1.039, 16.241], [0.151, 10.024, 15.211], [0.182, 6.346, 14.45], [0.301, 4.082, 19.221], [4.827, 1.902, 17.33], [10.151, 0.905, 15.509], [5.591, 4.205, 21.03], [5.44, 6.879, 17.453], [2.16, 4.406, 14.67], [8.934, 2.39, 15.708], [5.159, 10.45, 16.038], [6.941, 7.444, 17.31], [4.208, 6.889, 16.415], [2.774, 0.506, 16.715], [8.04, 2.065, 14.105], [4.448, 3.995, 19.993], [0.547, 6.423, 19.734], [7.64, 6.696, 16.188], [3.806, 2.626, 20.192], [0.752, 2.946, 18.242]]}, "structure_after_r2SCAN": {"cell_angstrom": [10.5, 10.5, 30.0], "elements": "O O Si O O O O O O Si Si O Si Si Si O O O Si O O O Si O O O Si Si O O Si O O O Si O Si O O Si O O O O O Si O Si O Si Si O O Si Si Si O O O O O Si O O O O Si Si O O O O Hf O O Hf Hf O O Hf O O O Hf O O O O O O O O O Hf O O O Hf Hf O O Hf O Hf O O Hf O Hf O Hf O O O Hf O Hf Hf O O O O O Hf Hf O Hf Hf Hf Hf O O O O O O Hf O O O O Hf O O O O O O O O Ti P P O O O O O O O Ti O P P O O P O O O P", "tags": "011110111000001011111011111000010110111000100010011000110110111011010101211221211111222112112222112221111222212121111222221121121111112211222222111111111111111111111111111", "positions_angstrom": [[4.499, 5.243, 8.072], [1.804, 3.242, 10.01], [5.84, 5.48, 14.644], [5.97, 6.807, 12.314], [4.624, 8.62, 11.282], [5.368, 9.921, 7.902], [5.821, 4.655, 15.978], [0.494, 0.653, 11.064], [9.944, 9.234, 12.276], [0.792, 3.009, 8.723], [7.914, 2.068, 6.448], [8.447, 5.785, 8.582], [2.76, 0.124, 5.708], [0.438, 2.083, 5.938], [7.485, 5.953, 9.863], [2.792, 8.955, 5.294], [0.152, 2.909, 12.048], [6.481, 7.258, 9.833], [0.811, 5.236, 13.745], [8.249, 5.991, 11.318], [2.195, 9.36, 11.906], [0.823, 3.657, 5.553], [5.252, 7.196, 10.939], [6.033, 1.1, 9.89], [1.037, 10.57, 13.814], [8.471, 1.615, 11.482], [1.531, 3.622, 11.584], [3.788, 9.513, 8.095], [1.086, 4.467, 8.004], [6.609, 2.054, 5.443], [2.963, 7.455, 6.125], [4.286, 5.953, 10.503], [4.731, 3.863, 5.818], [6.09, 2.059, 12.317], [4.882, 4.704, 9.61], [4.02, 1.155, 5.289], [5.136, 1.874, 11.008], [1.088, 9.714, 16.254], [7.366, 5.559, 13.967], [8.201, 5.135, 7.125], [9.337, 1.757, 5.695], [6.716, 5.608, 6.556], [2.803, 3.084, 12.426], [8.079, 3.522, 7.152], [2.84, 0.066, 7.327], [6.01, 0.874, 8.318], [6.503, 4.669, 9.768], [5.057, 2.26, 5.976], [9.622, 5.495, 6.354], [9.951, 1.915, 10.998], [7.562, 1.544, 12.833], [3.342, 8.028, 7.602], [1.396, 0.926, 5.248], [5.08, 5.308, 6.543], [3.526, 9.782, 11.102], [7.503, 6.533, 12.667], [7.493, 1.018, 7.639], [4.548, 3.236, 10.278], [4.902, 4.768, 13.532], [1.676, 6.366, 6.142], [1.182, 5.125, 12.138], [8.772, 9.285, 13.391], [9.918, 2.609, 9.528], [4.261, 6.503, 5.745], [3.202, 9.727, 9.552], [8.116, 7.848, 13.313], [0.707, 5.04, 6.492], [0.808, 10.084, 12.244], [0.707, 1.94, 7.52], [4.011, 0.781, 11.464], [5.08, 1.998, 7.588], [7.668, 10.447, 13.221], [9.444, 5.405, 23.147], [5.855, 8.106, 20.503], [4.068, 2.387, 15.013], [4.193, 2.818, 24.252], [7.693, 2.819, 24.254], [6.71, 2.422, 19.281], [5.942, 6.768, 24.628], [2.651, 9.781, 17.825], [2.484, 0.744, 21.073], [8.05, 4.647, 18.896], [7.082, 9.367, 16.887], [9.433, 6.011, 15.62], [0.689, 9.542, 22.871], [9.446, 3.963, 24.676], [4.192, 9.541, 22.868], [2.468, 8.507, 21.368], [9.526, 2.474, 20.446], [4.197, 6.819, 22.669], [9.183, 5.156, 21.068], [3.039, 7.907, 18.719], [7.687, 9.54, 22.87], [9.437, 10.654, 23.154], [7.691, 6.821, 22.669], [9.438, 1.519, 24.627], [10.611, 6.371, 17.155], [0.578, 8.62, 20.769], [5.94, 10.657, 23.157], [7.697, 4.291, 22.861], [2.442, 3.96, 24.67], [0.552, 1.232, 20.442], [5.931, 10.715, 21.119], [7.929, 3.5, 20.6], [7.776, 2.052, 16.808], [0.693, 6.822, 22.668], [5.945, 5.407, 23.146], [5.941, 1.522, 24.633], [0.69, 8.064, 24.257], [9.161, 7.84, 20.621], [4.191, 8.065, 24.257], [9.702, 10.308, 21.077], [9.437, 9.209, 24.682], [7.687, 10.319, 19.128], [9.396, 6.172, 19.415], [4.252, 10.541, 18.869], [6.755, 3.815, 17.541], [0.691, 2.818, 24.251], [2.44, 6.765, 24.624], [4.195, 4.289, 22.859], [2.441, 1.519, 24.624], [0.689, 1.57, 22.668], [1.095, 9.946, 19.248], [7.542, 9.121, 20.585], [7.687, 8.065, 24.258], [10.168, 4.298, 14.502], [1.913, 6.123, 18.13], [2.44, 10.652, 23.152], [6.612, 0.734, 17.777], [3.977, 7.648, 20.553], [8.374, 4.413, 16.277], [1.398, 2.237, 18.9], [5.251, 4.824, 18.593], [9.559, 9.401, 14.837], [4.199, 1.57, 22.67], [2.441, 9.208, 24.68], [4.345, 1.229, 20.487], [10.47, 3.145, 17.057], [7.688, 1.571, 22.671], [0.693, 4.29, 22.857], [5.938, 9.212, 24.686], [2.445, 5.404, 23.146], [9.441, 6.767, 24.626], [5.944, 3.965, 24.672], [5.149, 6.986, 14.981], [7.836, 7.539, 18.552], [3.558, 5.626, 20.202], [2.255, 4.165, 17.518], [3.812, 8.757, 16.29], [3.436, 6.323, 16.694], [3.498, 3.75, 13.954], [4.351, 1.544, 16.267], [0.264, 10.36, 15.18], [0.19, 6.662, 14.161], [0.525, 4.618, 19.062], [5.058, 2.373, 17.38], [10.187, 1.208, 15.494], [5.895, 4.801, 20.983], [5.655, 7.373, 17.373], [2.208, 4.849, 14.506], [9.11, 2.825, 15.605], [5.392, 10.975, 16.0], [7.165, 7.917, 17.237], [4.437, 7.389, 16.32], [3.006, 1.004, 16.729], [8.112, 2.418, 14.061], [4.726, 4.576, 19.979], [0.797, 6.98, 19.624], [7.839, 7.156, 16.102], [4.084, 3.211, 20.186], [0.999, 3.477, 18.096]]}, "notes_on_the_results": {"note": "This is one small cell. Its step scatters from cell to cell by 0.6 to 1.2 V, depending on the layer, so only the mean of many is a prediction. A state's shares are as the DFT code divides it among the atoms, and another division would give other shares. In 32 of the 112 cells in the mean, cutting 3 bonds or fewer would part the two films. The other 80 have a mean shift of −0.44 ± 0.11 V."}, "run_times": ["melt and quench of 2 cells with the learned potential PET-MAD, 64 runs (171 atoms): 2,286 to 6,537 s each on 4 vCPUs (AMD EPYC, Intel Xeon).", "r²SCAN relaxation, 127 runs (171 atoms): 95 to 1,172 s each on 16 vCPUs (AMD EPYC, Intel Xeon).", "HSE06 single point, 3 runs (171 atoms): 509 to 821 s each on 16 vCPUs (AMD EPYC, Intel Xeon)."]}